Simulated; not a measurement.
{"material": "amorphous SiO₂/largely crystalline HfO₂ with an oxide layer of 75% V and 25% Lu", "family": "dipole layers between amorphous silica and largely crystalline hafnia", "design": {"dopant": "Lu", "codopant": "V", "share": 75}, "added_cations_1e14_per_cm2": {"Lu": 1.81, "V": 5.44}, "method": "Learned potentials made this structure. NEP89 quenched the two films, and PET-MAD relaxed them, and then, with every mass set to 25 u, melted the middle of the stack at 5000 K, held it at 3200 K for 4.5 ps, cooled it to 1400 K in 9 ps and then to 100 K, and relaxed it. r²SCAN at 500 eV (PAW, Γ point, dipole correction) then relaxed it for up to 12 steps, towards 0.12 eV/Å. Atoms tagged 0 stayed where the potentials put them, and those tagged 2 moved as one body. The undoped stacks' and crystalline oxides' values were calculated beforehand in the DFT code, with the same PAW files. A threshold shift is the vacuum step of a blank, which is the same stack with a layer of HfO₂, less this stack's.", "check_against_measurements": "This method missed its check: for six elements, differences between mean shifts were 0.32 V off, where 0.25 was allowed and predicting no change gives 0.44. That supports a large change's direction, and not its size. The other quantities are unchecked. No measured shift was compared for Lu. No measured shift was compared for V.", "limits": "There is no silicon channel, gate metal or fixed charge, and the layer was put at the interface by hand. The potentials have no explicit long-range electrostatics. PET-MAD's energies favour large dipoles more than r²SCAN's do, so it probably exaggerates differences between layers. The slab's free faces can set its gap. The melt's height is fixed by an assumed volume for each oxide, which the added thickness mostly repeats.", "note": "This is one small glass. Its step scatters from glass to glass by 0.6 to 1.2 V, depending on the layer, so only the mean of many is a prediction. A state's shares are as the DFT code divides it among the atoms, and another division would give other shares.", "zero_of_the_shifts": "The blank only adds HfO₂ to HfO₂, which should shift nothing, yet its vacuum step lies 0.26 ± 0.05 V from that of the stack with no layer, for an unknown cause. So the zero of these shifts is unsure by about that much, and those from the blank were mostly more negative than the measured ones. This layer's mean shift is negative from the blank and positive from the stack with no layer, so the calculation doesn't show which way it moves a threshold.", "threshold_shift_of_all_cells_V": {"mean": -0.112, "standard_error": 0.066, "cells": 127, "mean_from_the_stack_with_no_layer": 0.15}, "r2SCAN": {"vacuum_step_hafnia_less_silica_eV": -1.485, "slab_gap_eV": 1.328, "highest_filled_state_shares": {"O": 0.95, "Si": 0.0, "Hf": 0.04, "V": 0.0, "Lu": 0.0}, "lowest_empty_state_shares": {"O": 0.22, "Si": 0.0, "Hf": 0.02, "V": 0.75, "Lu": 0.0}, "threshold_shift_V": -0.373, "largest_force_left_eV_per_angstrom": 0.093, "dopants": {"Lu": {"effective_coordination_number": 4.55, "oxygen_bond_angstrom": 2.16, "share_of_its_oxygens_on_Si": 0.5, "share_of_its_oxygens_on_Hf": 0.3}, "V": {"effective_coordination_number": 3.84, "oxygen_bond_angstrom": 1.728, "share_of_its_oxygens_on_Si": 0.22, "share_of_its_oxygens_on_Hf": 0.65}}, "Si_O_Si_bridges": 44, "oxygens_on_one_Si": 9, "O_O_bonds": 0}, "structure_from_the_learned_potentials": {"cell_angstrom": [10.5, 10.5, 30.0], "elements": "O O Si O Si O O O O O Si Si O O O O O O O Si O O Si O O O O O Si O O O O Si O Si O Si O O Si O O O Si O O O Si O Si Si Si Si Si O O O O O O O O O Si Si Si Si O Si O Si Hf O O O Hf Hf O O O O O O Hf Hf O O O O O O O O O O O O O O O Hf Hf O O Hf Hf O O Hf Hf O O O Hf O O Hf Hf Hf O Hf O O O O O Hf O O Hf Hf O Hf O O O O Hf Hf O O Hf Hf O O O V O O O O O O V O Lu O O O Lu O V O V V O V O O", "tags": "00010011011110000011101100110101000001010110010010111111110011111000000011221221212122212111122122222211211112222122112211212112221121111212111211111111111111111111111111", "positions_angstrom": [[3.497, 2.172, 6.362], [4.709, 10.22, 8.689], [0.591, 2.062, 8.724], [7.241, 2.423, 9.333], [2.102, 1.363, 6.372], [1.678, 7.81, 5.265], [0.847, 2.298, 10.271], [2.95, 3.103, 11.48], [9.574, 1.588, 8.381], [8.768, 0.623, 10.631], [6.77, 3.877, 9.782], [8.686, 5.486, 11.482], [5.47, 3.911, 10.76], [1.025, 2.388, 5.707], [9.637, 4.157, 6.455], [4.038, 8.484, 5.917], [7.383, 0.137, 8.332], [5.687, 0.768, 6.522], [4.932, 7.508, 13.888], [3.943, 4.329, 11.153], [9.705, 6.375, 10.601], [10.448, 8.305, 8.998], [4.406, 1.002, 9.68], [8.099, 4.3, 10.597], [1.365, 6.654, 7.645], [8.922, 6.267, 8.076], [7.767, 7.914, 9.82], [2.403, 7.784, 9.901], [2.509, 8.99, 6.023], [3.591, 2.747, 18.615], [2.26, 10.498, 5.497], [2.869, 0.875, 10.127], [4.19, 7.248, 8.293], [8.236, 1.189, 9.2], [9.948, 6.637, 5.73], [6.011, 10.142, 7.664], [7.526, 5.428, 6.036], [3.816, 6.948, 9.795], [5.747, 3.474, 6.437], [4.975, 10.126, 13.53], [4.978, 2.168, 6.977], [7.372, 6.36, 11.892], [9.483, 4.896, 12.764], [4.911, 2.234, 8.62], [9.001, 5.64, 6.584], [5.159, 7.341, 10.658], [5.216, 6.1, 6.397], [1.629, 1.094, 7.921], [9.546, 0.43, 12.053], [0.963, 3.523, 8.084], [5.889, 8.811, 13.579], [9.216, 7.265, 9.326], [4.515, 0.957, 12.724], [2.007, 1.693, 11.304], [6.737, 7.61, 11.06], [3.45, 5.384, 10.018], [6.895, 8.781, 14.83], [2.443, 6.152, 14.481], [6.573, 4.87, 8.49], [2.074, 9.091, 7.575], [4.863, 2.149, 13.807], [5.144, 1.062, 11.191], [5.162, 3.748, 16.022], [2.892, 0.808, 12.619], [5.076, 2.224, 15.44], [6.244, 4.941, 6.883], [4.938, 7.596, 6.925], [1.471, 7.997, 8.57], [6.199, 8.6, 7.197], [1.042, 6.544, 6.046], [1.518, 5.007, 5.762], [0.704, 3.779, 6.482], [4.22, 6.918, 18.478], [1.244, 5.242, 21.033], [6.395, 6.481, 22.92], [9.895, 3.958, 22.73], [2.983, 3.975, 20.532], [8.144, 5.366, 23.212], [8.14, 9.245, 24.666], [5.627, 8.16, 17.373], [6.394, 3.956, 22.728], [8.197, 5.128, 21.036], [2.894, 6.48, 22.922], [6.299, 2.778, 18.512], [4.644, 5.366, 23.212], [1.143, 0.118, 23.198], [8.147, 6.806, 24.732], [1.526, 0.145, 17.281], [9.893, 1.237, 22.912], [2.936, 5.375, 19.035], [3.503, 0.388, 18.888], [9.955, 9.396, 12.378], [4.622, 10.336, 21.115], [4.642, 9.246, 24.67], [4.644, 6.805, 24.735], [0.787, 8.909, 15.248], [6.391, 9.209, 22.717], [4.642, 3.992, 24.681], [9.894, 6.483, 22.91], [4.642, 1.55, 24.727], [9.894, 9.212, 22.715], [6.395, 7.955, 24.303], [8.116, 1.424, 18.408], [6.362, 0.42, 19.106], [2.894, 9.206, 22.716], [1.356, 7.065, 15.968], [6.54, 6.117, 20.515], [6.479, 1.553, 15.855], [5.974, 5.576, 18.605], [1.143, 5.366, 23.211], [9.894, 7.954, 24.297], [1.145, 3.992, 24.683], [1.143, 1.549, 24.729], [4.721, 5.285, 21.109], [2.894, 7.955, 24.303], [2.893, 1.233, 22.911], [2.631, 7.907, 19.508], [1.089, 6.42, 19.233], [9.894, 2.699, 24.31], [6.394, 2.698, 24.309], [10.274, 4.72, 18.818], [9.648, 9.172, 20.617], [8.142, 3.992, 24.685], [1.354, 2.801, 20.508], [2.892, 3.956, 22.727], [2.595, 7.934, 12.577], [0.013, 7.471, 20.389], [4.642, 0.117, 23.196], [1.139, 6.805, 24.732], [6.393, 1.233, 22.914], [6.412, 9.432, 20.567], [10.085, 3.724, 20.65], [8.143, 1.55, 24.731], [2.858, 9.551, 20.54], [1.059, 10.178, 20.992], [0.665, 0.999, 12.188], [9.481, 10.176, 18.866], [1.142, 9.244, 24.669], [10.15, 9.558, 17.039], [8.143, 0.12, 23.197], [4.729, 2.518, 20.772], [5.215, 7.82, 20.066], [6.729, 4.347, 17.066], [2.894, 2.699, 24.306], [1.13, 2.588, 17.581], [0.415, 7.688, 17.674], [7.092, 6.221, 16.303], [0.115, 3.858, 17.227], [8.097, 10.423, 21.15], [8.383, 8.542, 17.007], [7.761, 7.907, 20.436], [3.738, 1.481, 16.214], [4.002, 5.276, 12.487], [1.142, 5.109, 16.817], [6.956, 7.906, 16.384], [8.997, 2.309, 19.852], [1.321, 9.591, 13.206], [3.064, 7.227, 16.903], [9.13, 0.764, 16.628], [6.655, 8.792, 12.155], [8.395, 1.972, 15.071], [8.558, 3.297, 17.297], [4.984, 1.847, 19.308], [8.747, 1.16, 13.24], [3.481, 6.718, 13.307], [2.667, 1.323, 17.594], [7.801, 4.217, 14.928], [9.346, 4.809, 14.509], [9.886, 6.213, 15.202], [10.238, 3.527, 15.305]]}, "structure_after_r2SCAN": {"cell_angstrom": [10.5, 10.5, 30.0], "elements": "O O Si O Si O O O O O Si Si O O O O O O O Si O O Si O O O O O Si O O O O Si O Si O Si O O Si O O O Si O O O Si O Si Si Si Si Si O O O O O O O O O Si Si Si Si O Si O Si Hf O O O Hf Hf O O O O O O Hf Hf O O O O O O O O O O O O O O O Hf Hf O O Hf Hf O O Hf Hf O O O Hf O O Hf Hf Hf O Hf O O O O O Hf O O Hf Hf O Hf O O O O Hf Hf O O Hf Hf O O O V O O O O O O V O Lu O O O Lu O V O V V O V O O", "tags": "00010011011110000011101100110101000001010110010010111111110011111000000011221221212122212111122122222211211112222122112211212112221121111212111211111111111111111111111111", "positions_angstrom": [[3.497, 2.172, 6.362], [4.709, 10.22, 8.689], [0.591, 2.062, 8.724], [7.264, 2.434, 9.366], [2.102, 1.363, 6.372], [1.678, 7.81, 5.265], [0.872, 2.325, 10.26], [2.953, 3.171, 11.479], [9.574, 1.588, 8.381], [8.8, 0.603, 10.616], [6.78, 3.893, 9.785], [8.688, 5.556, 11.471], [5.466, 3.912, 10.733], [1.025, 2.388, 5.707], [9.637, 4.157, 6.455], [4.038, 8.484, 5.917], [7.383, 0.137, 8.332], [5.687, 0.768, 6.522], [5.117, 7.63, 13.839], [3.968, 4.372, 11.145], [9.711, 6.409, 10.574], [10.448, 8.305, 8.998], [4.427, 1.012, 9.674], [8.069, 4.35, 10.641], [1.365, 6.654, 7.645], [8.922, 6.267, 8.076], [7.761, 7.935, 9.762], [2.407, 7.819, 9.899], [2.509, 8.99, 6.023], [3.972, 2.989, 18.542], [2.26, 10.498, 5.497], [2.896, 0.893, 10.141], [4.19, 7.248, 8.293], [8.236, 1.189, 9.2], [9.948, 6.637, 5.73], [6.011, 10.142, 7.664], [7.526, 5.428, 6.036], [3.818, 6.986, 9.798], [5.747, 3.474, 6.437], [5.079, 10.264, 13.537], [4.978, 2.168, 6.977], [7.404, 6.467, 11.9], [9.561, 4.992, 12.716], [4.911, 2.234, 8.62], [9.001, 5.64, 6.584], [5.169, 7.376, 10.657], [5.216, 6.1, 6.397], [1.629, 1.094, 7.921], [9.613, 0.45, 12.022], [0.963, 3.523, 8.084], [6.018, 8.965, 13.504], [9.212, 7.282, 9.299], [4.595, 1.077, 12.714], [2.046, 1.75, 11.29], [6.75, 7.677, 11.019], [3.444, 5.429, 10.036], [7.114, 8.975, 14.679], [2.719, 6.236, 14.503], [6.573, 4.87, 8.49], [2.074, 9.091, 7.575], [4.993, 2.32, 13.721], [5.184, 1.112, 11.166], [5.408, 4.028, 15.9], [2.971, 0.91, 12.637], [5.314, 2.503, 15.326], [6.244, 4.941, 6.883], [4.938, 7.596, 6.925], [1.471, 7.997, 8.57], [6.199, 8.6, 7.197], [1.042, 6.544, 6.046], [1.518, 5.007, 5.762], [0.704, 3.779, 6.482], [4.611, 7.152, 18.386], [1.692, 5.492, 20.934], [6.84, 6.73, 22.817], [10.34, 4.208, 22.627], [3.406, 4.229, 20.43], [8.589, 5.615, 23.109], [8.585, 9.494, 24.563], [5.958, 8.425, 17.252], [6.84, 4.206, 22.625], [8.63, 5.377, 20.927], [3.339, 6.73, 22.818], [6.682, 3.019, 18.386], [5.089, 5.616, 23.109], [1.588, 0.368, 23.095], [8.592, 7.055, 24.629], [1.869, 0.396, 17.186], [10.338, 1.487, 22.809], [3.337, 5.608, 18.92], [3.883, 0.622, 18.778], [10.032, 9.429, 12.386], [5.051, 10.59, 21.002], [5.087, 9.495, 24.567], [5.089, 7.055, 24.632], [1.079, 9.111, 15.175], [6.836, 9.458, 22.613], [5.087, 4.241, 24.578], [10.339, 6.733, 22.807], [5.087, 1.8, 24.624], [10.339, 9.461, 22.611], [6.84, 8.205, 24.2], [8.529, 1.661, 18.356], [6.77, 0.673, 19.018], [3.339, 9.456, 22.613], [1.678, 7.295, 15.922], [6.978, 6.352, 20.389], [6.744, 1.875, 15.716], [6.375, 5.808, 18.482], [1.588, 5.616, 23.108], [10.339, 8.203, 24.194], [1.59, 4.242, 24.58], [1.588, 1.799, 24.626], [5.154, 5.536, 20.99], [3.339, 8.204, 24.2], [3.338, 1.482, 22.808], [3.056, 8.148, 19.422], [1.502, 6.683, 19.159], [10.339, 2.949, 24.207], [6.838, 2.948, 24.205], [10.668, 4.974, 18.762], [10.079, 9.42, 20.529], [8.588, 4.241, 24.581], [1.786, 3.049, 20.402], [3.337, 4.206, 22.624], [2.769, 7.957, 12.523], [0.475, 7.732, 20.346], [5.087, 0.366, 23.093], [1.584, 7.054, 24.629], [6.838, 1.483, 22.811], [6.841, 9.669, 20.478], [10.518, 3.96, 20.571], [8.588, 1.799, 24.628], [3.287, 9.784, 20.46], [1.502, 10.434, 20.885], [0.737, 1.012, 12.146], [9.881, 10.422, 18.764], [1.587, 9.494, 24.566], [10.471, 9.793, 16.934], [8.588, 0.369, 23.094], [5.186, 2.759, 20.667], [5.652, 8.06, 19.949], [7.041, 4.561, 16.909], [3.339, 2.948, 24.203], [1.458, 2.833, 17.503], [0.743, 7.933, 17.613], [7.398, 6.473, 16.185], [0.406, 4.087, 17.18], [8.526, 10.673, 21.04], [8.714, 8.787, 16.852], [8.206, 8.158, 20.326], [4.03, 1.741, 16.15], [4.132, 5.307, 12.48], [1.393, 5.349, 16.708], [7.269, 8.151, 16.25], [9.412, 2.56, 19.779], [1.466, 9.634, 13.094], [3.376, 7.462, 16.85], [9.442, 0.996, 16.53], [6.683, 8.93, 12.034], [8.689, 2.186, 14.97], [8.95, 3.555, 17.246], [5.394, 2.094, 19.2], [8.852, 1.256, 13.18], [3.689, 6.782, 13.275], [3.001, 1.561, 17.542], [8.059, 4.42, 14.943], [9.602, 5.034, 14.459], [10.164, 6.461, 15.072], [10.528, 3.757, 15.184]]}, "run_times": ["melt and quench of 2 cells with the learned potential PET-MAD, 64 runs (170 atoms): 2,165 to 5,495 s each on 4 vCPUs (AMD EPYC, Intel Xeon).", "r²SCAN relaxation, 128 runs (170 atoms): 115 to 897 s each on 16 vCPUs (AMD EPYC, Intel Xeon).", "HSE06 single point, 4 runs (170 atoms): 672 to 1,406 s each on 16 vCPUs (AMD EPYC, Intel Xeon)."]}